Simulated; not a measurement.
{"formula": "Mg2SiO4", "space_group": "Fd-3m", "property": "phonon spectrum", "method": {"name": "harmonic phonons by finite displacements in r²SCAN", "program": "The DFT code for the forces and phonopy 4.13 for the interpolation, with our own scripts for the force constants and sums", "known_error": "In our tests of r²SCAN on insulators without moments, the highest optical frequency at Γ, without any longitudinal shift, was typically 1.3% from the measured one (91 crystals) and the entropy at 298 K 1.2% (62), with nine in ten within about 6 and 4%, but one soft polar mode was 30% too low."}, "notes": ["The force constants are from frozen waves at 8 distinct wavevectors, on a superlattice that is at least 22 Å across.", "The LO–TO splitting is from Born charges and ε∞ found by perturbation theory with r²SCAN.", "The optical frequencies at Γ are without the shift of the longitudinal modes.", "The sums over the modes are given whether or not the crystal survives to each temperature, and leave out anharmonicity and thermal expansion.", "An instability between the calculated wavevectors could be missed, as could a weak one to a uniform strain.", "The Debye temperature is that of a Debye spectrum with the same mean frequency, and can lie far from the usual one, which rests on the sound waves.", "The dispersion's lines are in the reciprocal axes of the conventional cell, and run from Γ up to the wave that doubles the primitive cell. At ζ = 0 the longitudinal modes have their shift for that direction.", "The remaining notes are on the crystal's structure and ground state.", "A real form can lie above another if it is made at high pressure or temperature. DFT can also misrank two forms, as r²SCAN puts rutile above anatase, and hcp Co above bcc.", "The gap in r²SCAN is typically 20 to 30% too narrow, by our tests."], "structure": {"origin_choice": 2, "cell": {"a": 8.061}, "sites": [["Mg", "16c", 0, 0, 0], ["Si", "8b", 0.375, 0.375, 0.375], ["O", "32e", 0.2558, 0.2558, 0.2558]], "relaxed_in": "r²SCAN", "starting_structure": "a calculated one from the Materials Project"}, "values": {"has_imaginary_modes": false, "highest_frequency_cm-1": 976, "optical_frequencies_at_gamma_cm-1": [209, 209, 209, 308, 308, 308, 349, 349, 349, 350, 350, 351, 351, 351, 377, 377, 410, 410, 410, 441, 441, 441, 544, 544, 544, 553, 553, 576, 601, 601, 601, 804, 804, 804, 814, 814, 814, 814, 833], "highest_longitudinal_frequency_at_gamma_cm-1": 976, "frequencies_at_zone_boundary_cm-1": {"L": [188, 188, 194, 194, 199, 268, 268, 311, 324, 329, 329, 347, 347, 366, 389, 399, 399, 415, 417, 431, 431, 442, 442, 454, 454, 487, 487, 522, 528, 528, 590, 605, 605, 622, 798, 806, 806, 813, 813, 820, 862, 967], "X": [209, 209, 221, 221, 289, 289, 296, 296, 321, 321, 323, 323, 358, 358, 359, 359, 394, 394, 437, 437, 440, 440, 449, 449, 502, 502, 506, 506, 520, 520, 577, 577, 601, 601, 791, 791, 806, 806, 834, 834, 924, 924]}, "dispersion_cm-1": {"(ζ, 0, 0)": {"ζ = 0": [0, 0, 0, 209, 209, 209, 308, 308, 308, 349, 349, 349, 350, 350, 351, 351, 352, 377, 377, 410, 410, 441, 441, 441, 539, 544, 544, 553, 553, 556, 576, 601, 601, 601, 804, 804, 804, 814, 814, 814, 833, 976], "ζ = 1/2": [124, 124, 197, 223, 223, 241, 277, 302, 302, 324, 324, 335, 353, 356, 369, 401, 408, 408, 412, 412, 435, 437, 437, 464, 485, 507, 507, 515, 541, 556, 564, 594, 610, 610, 792, 797, 797, 824, 824, 829, 861, 963], "ζ = 1": [209, 209, 221, 221, 289, 289, 296, 296, 321, 321, 323, 323, 358, 358, 359, 359, 394, 394, 437, 437, 440, 440, 449, 449, 502, 502, 506, 506, 520, 520, 577, 577, 601, 601, 791, 791, 806, 806, 834, 834, 924, 924]}, "(ζ, ζ, 0)": {"ζ = 0": [0, 0, 0, 209, 209, 209, 308, 308, 308, 349, 349, 349, 350, 350, 351, 351, 352, 377, 377, 410, 410, 441, 441, 441, 539, 544, 544, 553, 553, 556, 576, 601, 601, 601, 804, 804, 804, 814, 814, 814, 833, 976], "ζ = 1/2": [163, 179, 213, 229, 260, 260, 270, 272, 296, 308, 321, 351, 376, 377, 381, 395, 404, 417, 417, 424, 428, 431, 432, 452, 481, 487, 504, 512, 528, 544, 581, 596, 602, 615, 790, 795, 801, 817, 828, 835, 867, 959], "ζ = 1": [209, 209, 221, 221, 289, 289, 296, 296, 321, 321, 323, 323, 358, 358, 359, 359, 394, 394, 437, 437, 440, 440, 449, 449, 502, 502, 506, 506, 520, 520, 577, 577, 601, 601, 791, 791, 806, 806, 834, 834, 924, 924]}, "(ζ, ζ, ζ)": {"ζ = 0": [0, 0, 0, 209, 209, 209, 308, 308, 308, 349, 349, 349, 350, 350, 351, 351, 352, 377, 377, 410, 410, 441, 441, 441, 539, 544, 544, 553, 553, 556, 576, 601, 601, 601, 804, 804, 804, 814, 814, 814, 833, 976], "ζ = 1/4": [102, 102, 180, 204, 229, 229, 277, 277, 317, 318, 318, 365, 368, 368, 382, 387, 387, 401, 401, 411, 411, 432, 451, 451, 469, 520, 520, 542, 542, 547, 569, 604, 604, 626, 791, 805, 805, 814, 814, 828, 845, 971], "ζ = 1/2": [188, 188, 194, 194, 199, 268, 268, 311, 324, 329, 329, 347, 347, 366, 389, 399, 399, 415, 417, 431, 431, 442, 442, 454, 454, 487, 487, 522, 528, 528, 590, 605, 605, 622, 798, 806, 806, 813, 813, 820, 862, 967]}}, "density_of_states": {"bin_width_cm-1": 50, "percent_of_modes": [0, 0, 1, 2, 8, 7, 9, 12, 15, 8, 8, 6, 4, 0, 0, 5, 10, 2, 1, 2]}, "mean_frequency_cm-1": 481, "mean_frequency_by_element_cm-1": {"Mg": 362, "Si": 567, "O": 519}, "debye_temperature_of_the_mean_frequency_K": 922, "widest_gap_cm-1": 163, "branch_groups": [{"branches": 34, "range_cm-1": [0, 627], "kinetic_energy_percent": {"O": 55, "Mg": 35}}, {"branches": 8, "range_cm-1": [790, 976], "kinetic_energy_percent": {"O": 66, "Si": 33}}], "zero_point_energy_meV_per_atom": 89.4, "vibrational_free_energy_meV_per_atom": {"50 K": 89, "100 K": 89, "200 K": 85, "298 K": 76, "600 K": 17, "1000 K": -114}, "vibrational_entropy_J_per_K_mol_atoms": {"50 K": 0.1, "100 K": 1.2, "200 K": 6.1, "298 K": 11.7, "600 K": 25.3, "1000 K": 37.1}, "isochoric_heat_capacity_J_per_K_mol_atoms": {"50 K": 0.5, "100 K": 3.5, "200 K": 11.3, "298 K": 16.3, "600 K": 22.1, "1000 K": 23.8}, "isochoric_specific_heat_at_298_K_J_per_g_K": 0.81, "mean_on_site_force_constant_N_per_m": {"Mg": 209, "Si": 645, "O": 291}, "rms_displacement_along_one_axis_at_298_K_Å": {"Mg": 0.064, "Si": 0.051, "O": 0.062}, "rms_displacement_along_one_axis_at_0_K_Å": {"Mg": 0.047, "Si": 0.038, "O": 0.049}}, "measured": ["The measured heat capacity is 16.38 J/(K·mol of atoms), at 301 K, by thermal relaxation calorimetry (quoted by Kojitani et al., American Mineralogist, 2012).", "The measured standard entropy is 11.81 J/(K·mol of atoms), at 298 K, by thermal relaxation calorimetry (Akaogi et al., Physics and Chemistry of Minerals, 2007).", "A measured heat capacity is at constant pressure, and so tends to lie above one at constant volume. It also includes any share of the spins and of the conduction electrons.", "A measured entropy includes any share of the spins and of the conduction electrons, and what expansion adds, which a value at a fixed volume leaves out.", "Measured: Debye temperature 1019 K (spinel (γ), 350 to 700 K, calorimetric, mean over 350-700 K, from heat capacity).", "Measured: Debye temperature 1019 K (spinel, calorimetric, Debye fit to Cp, 350-700 K, differential scanning calorimetry).", "Measured: heat capacity 114.7 J/(mol K) (301 K, thermal relaxation calorimetry).", "Measured: heat capacity 117.2 J/(mol K) (powder, 306 K, differential scanning calorimetry).", "Measured: heat capacity 117.2 J/(mol K), or 16.74 J/(K·mol of atoms) (powder, 306 K, differential scanning calorimetry).", "Measured: highest zone-centre phonon 834 cm⁻¹ (Raman).", "Measured: highest zone-centre phonon 837 cm⁻¹ (spinel, powder, micro-Raman).", "Measured: standard entropy 82.7 J/(mol K) (ringwoodite, 298 K, calorimetry)."], "ground_state": {"method": "r²SCAN", "program": "dft", "energy_above_hull_meV_per_atom": 55, "magnetic_order": "none"}, "notes_on_the_results": {"notes": ["The zone's boundary is listed only where a wave doubles the cell. The softest mode there has 44% of its kinetic energy on O, 29% on Mg and 27% on Si, and moves the atoms mostly across the wavevector. Mg moves furthest.", "The remaining notes are on the crystal's structure and ground state.", "The crystal lies 55 meV per atom above another structure of this formula, a measured one (COD 9014297) in space group Pnma."]}, "run_times": {"this_property": ["r²SCAN single point, 15 runs: from 7 s (14 atoms, 4×4×4 k-mesh) to 21 s (28 atoms, 32 k-points) on 4 vCPUs (AMD EPYC), summing to 3.9 min.", "r²SCAN single point, 33 runs (56 atoms, 16 k-points): 11 to 34 s each on 16 vCPUs, summing to 8.3 min.", "r²SCAN DFPT permittivity and Born charges with their ground state (14 atoms, 4×4×4 k-mesh, further k-points of its own for the field's response): 17 s on 4 vCPUs (Intel Xeon Platinum 8175M).", "phonopy, phonon spectrum and thermal properties from given force constants (14 atoms): 3 s on 4 vCPUs (AMD EPYC).", "phonopy, phonon density of states from given force constants (14 atoms): 5 s on 4 vCPUs (AMD EPYC).", "phonopy, phonon dispersion from given force constants (14 atoms): 2 s on 4 vCPUs (AMD EPYC).", "Together these used 2.5 vCPU-hours."]}}